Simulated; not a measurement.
{"formula": "Sc6PS3", "space_group": "P2_1/m", "property": "electric field gradients and quadrupole couplings", "method": {"name": "r²SCAN", "program": "dft", "known_error": "In our tests on 74 crystals, 83 quadrupole couplings of various elements lay typically 10% from the measured ones, and within 25% four times in five, though small ones can be far off."}, "notes": ["The gradients are for atoms at rest. Vzz is the tensor's principal value of largest size. A coupling is the size of eQVzz/h, for the isotope's tabulated quadrupole moment Q (Stone, IAEA, INDC(NDS)-0833, 2021). A site's number counts its element's sites in the structure's order."], "caution": "Some of these results are doubtful; see the notes after them.", "values": {"sites": {"Sc1": {"Vzz_1e21_V_per_m2": 0.78, "asymmetry": 0.66, "Vzz_axis": "at 62° to its shortest bond (to S)", "isotope": "45Sc", "quadrupole_coupling_size_MHz": 4.15, "highest_NQR_line_MHz": 0.848}, "Sc2": {"Vzz_1e21_V_per_m2": -1.06, "asymmetry": 0.42, "Vzz_axis": "towards a neighbouring S", "isotope": "45Sc", "quadrupole_coupling_size_MHz": 5.65, "highest_NQR_line_MHz": 1.19}, "Sc3": {"Vzz_1e21_V_per_m2": -1.32, "asymmetry": 0.06, "Vzz_axis": "at 40° to its shortest bond (to S)", "isotope": "45Sc", "quadrupole_coupling_size_MHz": 7.01, "highest_NQR_line_MHz": 1.5}, "Sc4": {"Vzz_1e21_V_per_m2": 2.32, "asymmetry": 0.47, "Vzz_axis": "at 75° to its shortest bond (to S)", "isotope": "45Sc", "quadrupole_coupling_size_MHz": 12.3, "highest_NQR_line_MHz": 2.58}, "Sc5": {"Vzz_1e21_V_per_m2": 2.84, "asymmetry": 0.68, "Vzz_axis": "at 89° to its shortest bond (to S)", "isotope": "45Sc", "quadrupole_coupling_size_MHz": 15.1, "highest_NQR_line_MHz": 3.08}, "Sc6": {"Vzz_1e21_V_per_m2": 1.51, "asymmetry": 0.83, "Vzz_axis": "at 69° to its shortest bond (to S)", "isotope": "45Sc", "quadrupole_coupling_size_MHz": 8.02, "highest_NQR_line_MHz": 1.59}, "P": {"Vzz_1e21_V_per_m2": 2.71, "asymmetry": 0.9}, "S1": {"Vzz_1e21_V_per_m2": 0.96, "asymmetry": 0.92, "isotope": "33S", "quadrupole_coupling_size_MHz": 1.6, "highest_NQR_line_MHz": 0.907}, "S2": {"Vzz_1e21_V_per_m2": 0.38, "asymmetry": 0.26, "isotope": "33S", "quadrupole_coupling_size_MHz": 0.639, "highest_NQR_line_MHz": 0.323}, "S3": {"Vzz_1e21_V_per_m2": 1.45, "asymmetry": 0.08, "isotope": "33S", "quadrupole_coupling_size_MHz": 2.43, "highest_NQR_line_MHz": 1.21}}}, "structure": {"cell": {"a": 10.624, "b": 3.623, "c": 10.985, "beta": 114.12}, "sites": [["Sc", "2e", 0.0382, 0.25, 0.4046], ["Sc", "2e", 0.2517, 0.25, 0.7571], ["Sc", "2e", 0.4022, 0.25, 0.5676], ["Sc", "2e", 0.4383, 0.25, 0.1209], ["Sc", "2e", 0.7714, 0.25, 0.7183], ["Sc", "2e", 0.8972, 0.25, 0.0562], ["P", "2e", 0.7906, 0.25, 0.4387], ["S", "2e", 0.025, 0.25, 0.7724], ["S", "2e", 0.4129, 0.25, 0.3412], ["S", "2e", 0.6553, 0.25, 0.0611]], "relaxed_in": "r²SCAN", "starting_structure": "a calculated one from the Alexandria database"}, "ground_state": {"method": "r²SCAN", "program": "dft", "energy_above_hull_meV_per_atom": 46, "magnetic_order": "none"}, "notes_on_the_results": {"notes": ["At P, S1, S2 and S3, a coarser mesh of k-points may change the gradient by up to a quarter, or by 0.04 × 10²¹ V/m² where it is small.", "Where the asymmetry is near 1, Vzz's sign and axis say little."]}, "run_times": {"this_property": ["r²SCAN single point with electric field gradients, 2 runs (20 atoms): 12 s (216 k-points) and 61 s (540 k-points) on 16 vCPUs."]}}